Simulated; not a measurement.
{"step": "NH3* + Br* → NH2* + HBr*", "face": "D0₂₃-ZrAl₃(110)", "about": "Part of a network of reactions for the thermal atomic layer deposition of ZrAl3 on itself. The slab was cut from the crystal at rev-vdW-DF2's lattice (a = 4.007, c = 17.296 Å), and is 8.6 Å thick, with its lowest 57% of atoms held and Al outermost. In rev-vdW-DF2 it had the lowest surface energy of 26 endings of 5 low-index faces that aren't polar, each in its smallest cell, at chemical potentials midway between those of the film's equilibria with its two neighbouring solids. In rev-vdW-DF2's tests of this slab with Cl, CO and an adatom, a finer k-mesh than the energies' moved an energy of adsorption by up to 0.03 eV (1.9%), a wider cell (where the site was the same) by 0.01 eV (0.7%), and more held layers by 0.05 eV (3.6%), where the percentages are of those energies' mean size. The film is taken to be this form of the crystal, though it may grow in another, or be amorphous.", "method": "Plane-wave PAW DFT in our DFT code. rev-vdW-DF2 made the structures and vibrations, from starts that learned potentials proposed, and r²SCAN+rVV10, optB88-vdW and RPBE are single points on those structures. optB88-vdW is close kin to rev-vdW-DF2, so their agreement shows little, and RPBE has no dispersion, so it binds large fragments too weakly. A star marks what is adsorbed. Each fragment is alone in its cell on a clean face, where a film that grows is crowded and rough. Energies are electronic, with no zero-point energy unless they say so. The slab is Al66Zr18, with its lowest 48 atoms held, in a cell of 1.47 nm² by 25 Å, with a dipole correction. Its k-mesh is 2×2 shifted for structures and 3×3 shifted for energies, which are extrapolated from a Gaussian smearing of 0.2 eV. Each energy had a search for lower electronic states. rev-vdW-DF2's also tested for a magnet, and the other methods have spin only where it found one. Wavenumbers are with the slab held still, so by the reduced mass the stretch of a bond to one of its atoms is too low, by up to about half where that atom is much the lighter. Reactants and products are each at their lowest found, and apart, from runs that aren't among those timed here. Atoms count as bonded within 1.22 times the sum of their covalent radii plus 0.1 Å, and hollows of different stacking aren't told apart.", "search": "The learned potential PET-MAD began 18 scans and 40 guesses with the bonds half made, and refined the lowest, which it also tried at 24 other places. Another learned potential climbed from 32 copies of the lowest tops. DFT tried 2 of the lowest paths, and a lower one may exist. Moves between sites and conformers are taken to be faster than the step. One calculator jumped between all these structures, which is the likely cause of any warning on its trajectory's energy.", "known_errors": ["Against 15 barriers of small molecules on Ru, Rh, Ir and NiAl, derived from measurements (three are those of functionals that match molecular beams, one of them RPBE), the mean absolute error was 0.41 eV (46% of the mean size) in rev-vdW-DF2, 0.50 (55%) in r²SCAN+rVV10, 0.35 (39%) in optB88-vdW and 0.16 (18%) in RPBE. On average rev-vdW-DF2 put the 7 from the gas 0.56 eV (77%) too low, the 5 splittings on the surface 0.29 eV (31%) too low and the 3 recombinations 0.28 eV (22%) too high. In rev-vdW-DF2, 29 differences between them of over 0.2 eV (0.87 on average) were 58% off, and 86% had the right sign. So rev-vdW-DF2 missed our pass mark (0.2 eV and 25%, with differences under 50% off and 85% right in sign). RPBE met it. Trends between faces are barely tested. No measured case had a halogen, a precursor or a large ligand, or was on Mo or a silicide.", "A random 162 steps were searched again on PET-MAD alone, about three times as hard and from another seed. In rev-vdW-DF2 its top was over 0.1 eV lower (about 14% of a typical barrier) in 24, and that much higher in 11. Only 10 of the lower ones were converged saddles that lead to the products, and those were at most 0.5 eV lower.", "As a test of the program alone, VASP made r²SCAN+rVV10 single points on the same structures for 1099 steps of smaller fragments without spin. Its barriers differed from our DFT code's by a mean 0.004 eV (0.6% of their mean size), and by at most 0.03."], "outcome": "The top is a saddle that was converged on DFT's forces, with a negative curvature along its mode. DFT relaxations from its two sides gave the structures before and after it. Those could stop at 0.05 eV/Å, so either may be a shelf and no true minimum.", "top_above_the_reactants_eV": {"rev-vdW-DF2": 1.59, "r²SCAN+rVV10": 1.72, "optB88-vdW": 1.59, "RPBE": 1.61, "range": "0.13 eV, 8% of their mean size (0.13 eV without RPBE)"}, "reaction_energy_eV": {"rev-vdW-DF2": 1.03, "r²SCAN+rVV10": 1.13, "optB88-vdW": 1.02, "RPBE": 1.09, "range": "0.11 eV, 10% of their mean size (0.11 eV without RPBE)", "signs": "agree"}, "rates": {"about": "By transition-state theory, at kT/h over the highest in free energy of the top and the two sides, with no tunnelling, diffusion or count of equivalent paths. Where two fragments meet, a constant is per site, and is to be multiplied by both coverages. The adsorbate's atoms vibrate harmonically on a rigid slab, with imaginary modes and those under 50 cm⁻¹ raised to that, which understates the entropy of what is loosely bound.", "°C": [200, 300, 400], "forward": {"rev-vdW-DF2_zero_point_change_to_the_top_eV": -0.16, "rev-vdW-DF2_prefactor_over_the_top_at_300_°C_per_s": "7.6e+11", "log10_rate_constant_per_s": {"rev-vdW-DF2": [-3.3, -0.7, 1.2], "r²SCAN+rVV10": [-4.7, -1.8, 0.3], "optB88-vdW": [-3.3, -0.6, 1.2], "RPBE": [-3.5, -0.9, 1.0], "range": [1.4, 1.2, 0.9], "range_without_RPBE": [1.4, 1.2, 0.9]}}, "backward": {"rev-vdW-DF2_zero_point_change_to_the_top_eV": -0.01, "rev-vdW-DF2_prefactor_over_the_top_at_300_°C_per_s": "2.8e+12", "log10_rate_constant_per_s": {"rev-vdW-DF2": [6.6, 7.6, 8.3], "r²SCAN+rVV10": [6.3, 7.3, 8.1], "optB88-vdW": [6.5, 7.5, 8.3], "RPBE": [7.0, 7.9, 8.6], "range": [0.7, 0.6, 0.5], "range_without_RPBE": [0.3, 0.3, 0.2]}}}, "in_rev-vdW-DF2": {"apart": {"NH3*": "N to 1 Al", "Br*": "Br to 2 Al", "HBr*": "no bond to the slab", "NH2*": "N to 2 Al"}, "along_the_path": {"before": {"eV_against_the_top_on_the_structures_mesh": -1.58, "parting_N1–H4_Å": 1.04, "forming_H4–Br5_Å": 2.44, "bonded": "N to 1 Al; Br to 1 Al"}, "top": {"eV_against_the_top_on_the_structures_mesh": 0.0, "parting_N1–H4_Å": 1.69, "forming_H4–Br5_Å": 1.55, "bonded": "N to 1 Al; Br to 1 Al"}, "after": {"eV_against_the_top_on_the_structures_mesh": -0.64, "parting_N1–H4_Å": 3.32, "forming_H4–Br5_Å": 1.51, "bonded": "N to 2 Al"}}, "at_the_top": {"bonds_to_the_slab_Å": {"N1–Al(s)": [1.94], "Br5–Al(s)": [3.0]}, "own_bonds_Å": {"N1–H2": 1.02, "N1–H3": 1.02, "H4–Br5": 1.55}, "bader_charge_e": -0.85, "bader_charges_e": {"N1": -1.46, "H2": 0.37, "H3": 0.37, "H4": 0.24, "Br5": -0.37}, "work_function_eV": {"clean": 4.21, "with_it": 4.05}, "largest_move_of_a_slab_atom_Å": 0.11, "wavenumbers_cm-1": "351i 23 45 67 133 416 519 576 598 844 900 1351 1488 3356 3454", "structure_Å": "N1 0.00 0.00 1.64; H2 -0.81 0.38 2.15; H3 0.39 -0.80 2.15; H4 1.06 1.08 2.39; Br5 2.08 2.11 2.95; Al(s) 0.71 0.72 -0.02; Al(s) 2.66 2.70 0.06"}}, "run_times": ["a search for a fragment's poses with the learned potential PET-MAD (88 atoms): 113 s on 16 vCPUs (Intel Xeon).", "a search for a step's saddles with the learned potential PET-MAD (89 atoms): 784 s on 16 vCPUs (AMD EPYC).", "rev-vdW-DF2 search for a saddle and its ends in our DFT code, with the learned potential PET-MAD choosing the steps (89 atoms): 693 s on 16 vCPUs (AMD EPYC).", "rev-vdW-DF2 relaxation of a slab in our DFT code (84 atoms): 34 s on 16 vCPUs (Intel Xeon).", "rev-vdW-DF2 single point on a slab in our DFT code, with a search for lower electronic states, 3 runs (84 to 89 atoms): 63 to 272 s each on 16 vCPUs (AMD EPYC, Intel Xeon).", "r²SCAN+rVV10 single point on a slab in our DFT code, with a search for lower electronic states, 2 runs (84 to 89 atoms): 99 to 232 s each on 16 vCPUs (AMD EPYC, Intel Xeon).", "optB88-vdW single point on a slab in our DFT code, with a search for lower electronic states, 2 runs (84 to 89 atoms): 56 to 124 s each on 16 vCPUs (AMD EPYC, Intel Xeon).", "RPBE single point on a slab in our DFT code, with a search for lower electronic states, 2 runs (84 to 89 atoms): 31 to 56 s each on 16 vCPUs (AMD EPYC).", "searches for saddles and their ends with a learned potential, and not DFT (89 atoms): 35 s on one shared H100.", "rev-vdW-DF2 force constants of an adsorbate by finite differences in our DFT code (89 atoms): 1,015 s on 16 vCPUs (Intel Xeon)."]}